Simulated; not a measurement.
{"formula": "NaBaBS3", "space_group": "C2/m", "property": "band gap", "method": {"name": "HSE06, without phonons or spin–orbit coupling, but for the values that name the coupling", "program": "dft", "known_error": "In our tests on 150 semiconductors to which it gave 1 to 4 eV, HSE06 missed the measured gap by 0.3 eV on average, and was up to about 1 eV too narrow in ionic ones."}, "notes": ["HSE06's band edges were sought on its k-mesh, at points where the ground state's bands lie at or near their edges, and where its own levels pointed to a narrower gap. So a place that symmetry doesn't fix is usually taken from those bands, and is only rough.", "Coordinates of k are in the reciprocal axes of the conventional cell."], "values": {"band_gap_eV": 3.25, "gap_type": "indirect", "valence_top_at": "Γ", "conduction_bottom_at": "zone-boundary point k = (1, 0, −0.5)", "least_direct_gap_eV": 3.48, "least_direct_gap_at": "near k = (0.22, 0, −0.4)", "band_gap_with_spin_orbit_eV": 3.25}, "structure": {"cell": {"a": 11.573, "b": 6.745, "c": 7.304, "beta": 103.67}, "sites": [["Na", "2a", 0, 0, 0], ["Na", "2c", 0, 0, 0.5], ["Ba", "4i", 0.3354, 0, 0.2721], ["B", "4i", 0.3324, 0, 0.748], ["S", "4i", 0.1958, 0, 0.8308], ["S", "8j", 0.1, 0.2692, 0.2994]], "relaxed_in": "r²SCAN", "starting_structure": "a calculated one from the Open Quantum Materials Database"}, "ground_state": {"method": "r²SCAN", "program": "dft", "energy_above_hull_meV_per_atom": 0, "band_gap_eV": 2.6, "magnetic_order": "none"}, "notes_on_the_results": {"notes": ["Spin–orbit coupling doesn't change the gap in r²SCAN on this structure, and so is taken not to change HSE06's."]}, "run_times": {"this_property": ["HSE06 single point with band energies (12 atoms, 36 k-points, bands at 3 k-points): 14 s on 16 vCPUs (AMD EPYC).", "r²SCAN+SOC single point with band energies (12 atoms, 36 k-points, with a search for the band edges over many further k-points): 15 s on 16 vCPUs (AMD EPYC).", "Together these used 7.7 vCPU-minutes.", "Of these, the runs added for a study of the band edges with spin–orbit coupling (methods run: r²SCAN+SOC) used 4.0 vCPU-minutes.", "A calculation may also rest on runs that weren't added for it."]}}